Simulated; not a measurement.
{"material": "amorphous SiO₂/largely crystalline HfO₂ with an oxide layer of 75% Ga and 25% W", "family": "dipole layers between amorphous silica and largely crystalline hafnia", "design": {"dopant": "W", "codopant": "Ga", "share": 75}, "added_cations_1e14_per_cm2": {"Ga": 5.44, "W": 1.81}, "method": "Learned potentials made this structure. NEP89 quenched the two films, and PET-MAD relaxed them, and then, with every mass set to 25 u, melted the middle of the stack at 5000 K, held it at 3200 K for 4.5 ps, cooled it to 1400 K in 9 ps and then to 100 K, and relaxed it. r²SCAN at 500 eV (PAW, Γ point, dipole correction) then relaxed it for up to 12 steps, towards 0.12 eV/Å. Atoms tagged 0 stayed where the potentials put them, and those tagged 2 moved as one body. The undoped stacks' and crystalline oxides' values were calculated beforehand in the DFT code, with the same PAW files. A threshold shift is the vacuum step of a blank, which is the same stack with a layer of HfO₂, less this stack's.", "check_against_measurements": "This method missed its check: for six elements, differences between mean shifts were 0.32 V off, where 0.25 was allowed and predicting no change gives 0.44. That supports a large change's direction, and not its size. The other quantities are unchecked. No measured shift was compared for Ga. No measured shift was compared for W.", "limits": "There is no silicon channel, gate metal or fixed charge, and the layer was put at the interface by hand. The potentials have no explicit long-range electrostatics. PET-MAD's energies favour large dipoles more than r²SCAN's do, so it probably exaggerates differences between layers. The slab's free faces can set its gap. The melt's height is fixed by an assumed volume for each oxide, which the added thickness mostly repeats.", "note": "This is one small glass. Its step scatters from glass to glass by 0.6 to 1.2 V, depending on the layer, so only the mean of many is a prediction. A state's shares are as the DFT code divides it among the atoms, and another division would give other shares.", "zero_of_the_shifts": "The blank only adds HfO₂ to HfO₂, which should shift nothing, yet its vacuum step lies 0.26 ± 0.05 V from that of the stack with no layer, for an unknown cause. So the zero of these shifts is unsure by about that much, and those from the blank were mostly more negative than the measured ones.", "threshold_shift_of_all_cells_V": {"mean": 0.185, "standard_error": 0.071, "cells": 127, "mean_from_the_stack_with_no_layer": 0.453}, "r2SCAN": {"vacuum_step_hafnia_less_silica_eV": -2.971, "slab_gap_eV": 2.417, "highest_filled_state_shares": {"O": 0.95, "Si": 0.04, "Hf": 0.0, "Ga": 0.01, "W": 0.0}, "lowest_empty_state_shares": {"O": 0.4, "Si": 0.0, "Hf": 0.05, "Ga": 0.03, "W": 0.53}, "threshold_shift_V": 1.386, "largest_force_left_eV_per_angstrom": 0.063, "dopants": {"Ga": {"effective_coordination_number": 4.03, "oxygen_bond_angstrom": 1.863, "share_of_its_oxygens_on_Si": 0.43, "share_of_its_oxygens_on_Hf": 0.39}, "W": {"effective_coordination_number": 4.29, "oxygen_bond_angstrom": 1.823, "share_of_its_oxygens_on_Si": 0.0, "share_of_its_oxygens_on_Hf": 0.67}}, "Si_O_Si_bridges": 42, "oxygens_on_one_Si": 12, "O_O_bonds": 0}, "structure_from_the_learned_potentials": {"cell_angstrom": [10.5, 10.5, 29.0], "elements": "O O Si O O O O Si O O O Si O O O Si O Si Si O O O O O O O Si O Si Si O O O Si O O Si O Si O Si O O O O Si O O Si O Si O O O O Si O O Si O O Si Si O O Si Si O Si Si O O O Hf O Hf O Hf Hf Hf Hf Hf O O O O O Hf O O O O O O O Hf O Hf O Hf O Hf O O Hf O Hf O Hf O O O Hf O O O O Hf O O O O O Hf O Hf Hf O O O Hf O Hf O O O O Hf O Hf O O O O Ga O O Ga Ga Ga O O O Ga W O Ga O W O O O O O O O O", "tags": "01110110011110011111010011011001010100000110011000001100011110110000110111122212122222121112121122212221112212111122212212121121121111112222212111111111111111111111111", "positions_angstrom": [[8.967, 6.445, 8.187], [1.238, 8.919, 11.645], [4.506, 2.699, 12.762], [5.067, 6.862, 9.648], [9.405, 0.626, 8.073], [5.024, 9.435, 14.316], [9.346, 5.012, 10.384], [9.169, 3.607, 6.318], [5.308, 5.463, 5.359], [7.939, 2.827, 11.731], [7.431, 8.418, 13.439], [0.408, 8.164, 12.791], [5.774, 7.08, 12.185], [7.286, 8.563, 7.951], [1.901, 3.538, 7.6], [4.166, 0.238, 14.662], [0.856, 0.139, 9.623], [2.041, 4.316, 9.003], [9.818, 10.449, 9.449], [2.995, 9.659, 9.88], [4.008, 9.13, 7.44], [3.623, 4.748, 9.176], [6.119, 5.39, 7.792], [0.86, 5.498, 8.86], [5.155, 9.913, 11.376], [9.28, 0.707, 10.764], [3.455, 10.267, 8.435], [8.194, 5.167, 12.758], [1.802, 10.241, 10.857], [6.698, 5.622, 6.24], [3.082, 10.198, 5.278], [1.941, 1.021, 11.815], [2.336, 0.606, 7.611], [8.352, 9.738, 13.798], [7.866, 4.524, 5.893], [3.092, 3.42, 12.878], [9.377, 0.523, 6.446], [7.292, 7.122, 5.884], [1.704, 3.716, 5.997], [3.676, 7.601, 5.144], [1.979, 0.696, 6.017], [1.393, 7.665, 13.965], [7.597, 7.371, 10.22], [3.804, 6.419, 7.324], [4.608, 0.813, 8.958], [7.03, 4.116, 12.039], [6.839, 0.983, 10.272], [8.884, 2.026, 5.994], [8.414, 7.812, 8.862], [9.402, 3.874, 7.903], [4.685, 5.792, 8.515], [0.396, 0.261, 5.869], [1.629, 3.324, 10.148], [2.441, 4.443, 18.034], [2.661, 4.949, 5.435], [9.754, 5.168, 8.808], [0.123, 4.007, 5.636], [0.264, 4.088, 12.474], [7.93, 1.235, 11.419], [6.505, 4.993, 10.793], [9.845, 9.236, 13.43], [7.172, 8.71, 6.317], [9.795, 5.222, 11.934], [4.712, 2.049, 11.289], [8.358, 9.813, 5.948], [4.127, 9.036, 5.823], [3.829, 6.07, 5.741], [2.122, 2.226, 5.441], [6.248, 6.618, 10.715], [5.245, 0.748, 10.472], [5.762, 9.239, 5.651], [9.518, 8.853, 9.356], [7.19, 6.896, 19.951], [7.416, 8.306, 18.592], [6.049, 6.097, 14.801], [3.866, 9.441, 22.321], [0.364, 5.56, 23.801], [2.113, 1.605, 23.424], [1.735, 0.203, 16.176], [7.361, 4.197, 22.331], [3.605, 8.507, 18.409], [2.114, 6.857, 23.429], [9.104, 5.607, 21.849], [7.366, 8.005, 23.856], [9.102, 0.357, 21.838], [0.364, 8.003, 23.852], [3.759, 1.732, 19.253], [0.363, 4.194, 22.326], [5.983, 1.561, 17.932], [4.704, 1.548, 13.893], [7.376, 4.355, 20.186], [5.616, 8.327, 22.04], [2.208, 2.369, 16.563], [2.113, 5.606, 21.846], [8.983, 9.734, 18.075], [4.224, 2.433, 17.401], [7.361, 2.752, 23.854], [7.363, 9.443, 22.321], [9.11, 3.081, 22.037], [9.027, 5.686, 19.758], [9.113, 8.327, 22.037], [0.362, 9.442, 22.322], [7.358, 0.31, 23.795], [0.38, 4.92, 20.144], [7.392, 3.011, 18.509], [0.309, 9.674, 20.082], [9.109, 1.606, 23.423], [5.612, 3.08, 22.04], [2.059, 0.727, 19.819], [5.615, 5.609, 21.847], [0.714, 8.802, 16.64], [3.349, 7.758, 16.597], [1.641, 7.2, 15.812], [4.528, 4.033, 16.01], [3.865, 0.307, 23.794], [2.115, 3.078, 22.034], [0.364, 2.75, 23.846], [9.193, 0.642, 19.679], [5.611, 0.358, 21.836], [3.864, 8.002, 23.851], [7.37, 9.638, 20.131], [2.114, 8.327, 22.037], [7.327, 4.056, 16.183], [5.615, 6.856, 23.434], [0.036, 0.899, 15.75], [5.578, 5.55, 19.702], [5.611, 1.603, 23.424], [2.579, 10.391, 14.461], [3.871, 4.507, 20.29], [0.355, 0.31, 23.794], [5.638, 0.41, 19.638], [6.217, 6.452, 17.592], [2.246, 5.64, 19.691], [2.245, 10.148, 18.146], [9.332, 7.346, 18.689], [0.381, 1.731, 19.696], [7.36, 5.56, 23.811], [9.112, 6.858, 23.433], [3.86, 2.75, 23.853], [3.864, 4.194, 22.328], [2.111, 0.355, 21.841], [4.103, 6.879, 19.461], [3.863, 5.56, 23.803], [3.851, 9.782, 20.196], [0.251, 8.554, 18.484], [10.144, 6.795, 12.25], [8.021, 10.135, 15.323], [5.618, 8.828, 12.725], [9.021, 0.448, 16.555], [1.657, 2.885, 11.88], [4.088, 0.703, 16.275], [0.55, 5.826, 16.933], [5.57, 4.064, 18.241], [7.65, 6.647, 13.935], [5.926, 5.135, 16.285], [5.591, 9.261, 18.315], [9.266, 5.126, 16.393], [8.765, 4.601, 18.11], [1.522, 4.131, 16.412], [8.79, 1.743, 17.857], [2.266, 5.133, 15.187], [7.389, 1.672, 20.036], [5.797, 3.727, 13.0], [7.771, 0.409, 12.819], [10.356, 3.672, 15.899], [1.752, 7.504, 18.983], [8.795, 6.486, 15.335]]}, "structure_after_r2SCAN": {"cell_angstrom": [10.5, 10.5, 29.0], "elements": "O O Si O O O O Si O O O Si O O O Si O Si Si O O O O O O O Si O Si Si O O O Si O O Si O Si O Si O O O O Si O O Si O Si O O O O Si O O Si O O Si Si O O Si Si O Si Si O O O Hf O Hf O Hf Hf Hf Hf Hf O O O O O Hf O O O O O O O Hf O Hf O Hf O Hf O O Hf O Hf O Hf O O O Hf O O O O Hf O O O O O Hf O Hf Hf O O O Hf O Hf O O O O Hf O Hf O O O O Ga O O Ga Ga Ga O O O Ga W O Ga O W O O O O O O O O", "tags": "01110110011110011111010011011001010100000110011000001100011110110000110111122212122222121112121122212221112212111122212212121121121111112222212111111111111111111111111", "positions_angstrom": [[8.967, 6.445, 8.187], [1.269, 8.847, 11.583], [4.57, 2.666, 12.746], [5.076, 6.855, 9.656], [9.405, 0.626, 8.073], [5.225, 9.389, 14.284], [9.366, 4.974, 10.386], [9.169, 3.607, 6.318], [5.308, 5.463, 5.359], [7.925, 2.776, 11.705], [7.554, 8.373, 13.372], [0.48, 8.097, 12.748], [5.839, 7.029, 12.18], [7.286, 8.563, 7.951], [1.901, 3.538, 7.6], [4.352, 0.178, 14.608], [0.888, 0.099, 9.598], [2.044, 4.32, 8.997], [9.848, 10.436, 9.427], [3.031, 9.637, 9.88], [4.008, 9.13, 7.44], [3.622, 4.756, 9.184], [6.119, 5.39, 7.792], [0.86, 5.498, 8.86], [5.165, 9.891, 11.378], [9.34, 0.712, 10.748], [3.455, 10.267, 8.435], [8.239, 5.103, 12.73], [1.823, 10.198, 10.835], [6.698, 5.622, 6.24], [3.082, 10.198, 5.278], [1.945, 0.965, 11.816], [2.336, 0.606, 7.611], [8.461, 9.691, 13.748], [7.866, 4.524, 5.893], [3.122, 3.312, 12.905], [9.377, 0.523, 6.446], [7.292, 7.122, 5.884], [1.704, 3.716, 5.997], [3.676, 7.601, 5.144], [1.979, 0.696, 6.017], [1.505, 7.607, 13.894], [7.614, 7.363, 10.228], [3.804, 6.419, 7.324], [4.608, 0.813, 8.958], [7.052, 4.085, 12.002], [6.883, 0.883, 10.254], [8.884, 2.026, 5.994], [8.414, 7.812, 8.862], [9.402, 3.874, 7.903], [4.685, 5.792, 8.515], [0.396, 0.261, 5.869], [1.65, 3.333, 10.158], [2.592, 4.462, 17.94], [2.661, 4.949, 5.435], [9.754, 5.168, 8.808], [0.123, 4.007, 5.636], [0.294, 4.023, 12.492], [7.971, 1.189, 11.388], [6.539, 4.961, 10.756], [9.956, 9.184, 13.417], [7.172, 8.71, 6.317], [9.842, 5.156, 11.923], [4.798, 2.034, 11.274], [8.358, 9.813, 5.948], [4.127, 9.036, 5.823], [3.829, 6.07, 5.741], [2.122, 2.226, 5.441], [6.273, 6.583, 10.691], [5.279, 0.713, 10.451], [5.762, 9.239, 5.651], [9.52, 8.847, 9.363], [7.42, 6.878, 19.867], [7.642, 8.282, 18.516], [6.201, 6.058, 14.754], [4.092, 9.448, 22.234], [0.59, 5.566, 23.714], [2.339, 1.611, 23.337], [1.909, 0.169, 16.087], [7.587, 4.204, 22.244], [3.829, 8.476, 18.308], [2.34, 6.863, 23.342], [9.33, 5.614, 21.762], [7.592, 8.011, 23.769], [9.328, 0.363, 21.751], [0.59, 8.009, 23.764], [3.982, 1.696, 19.161], [0.589, 4.2, 22.239], [6.213, 1.513, 17.832], [4.85, 1.519, 13.872], [7.603, 4.337, 20.099], [5.842, 8.333, 21.953], [2.41, 2.331, 16.507], [2.339, 5.613, 21.758], [9.212, 9.713, 18.0], [4.446, 2.364, 17.299], [7.587, 2.758, 23.766], [7.589, 9.45, 22.234], [9.336, 3.087, 21.95], [9.252, 5.659, 19.659], [9.339, 8.333, 21.95], [0.588, 9.448, 22.235], [7.584, 0.316, 23.708], [0.601, 4.908, 20.075], [7.611, 2.992, 18.413], [0.529, 9.648, 20.004], [9.335, 1.613, 23.336], [5.838, 3.087, 21.952], [2.286, 0.691, 19.722], [5.841, 5.615, 21.76], [0.93, 8.758, 16.56], [3.562, 7.703, 16.526], [1.849, 7.153, 15.714], [4.695, 3.977, 15.964], [4.091, 0.314, 23.707], [2.341, 3.084, 21.947], [0.59, 2.757, 23.759], [9.41, 0.625, 19.588], [5.837, 0.364, 21.748], [4.09, 8.008, 23.764], [7.607, 9.623, 20.05], [2.34, 8.334, 21.95], [7.512, 4.024, 16.109], [5.841, 6.862, 23.347], [0.22, 0.88, 15.674], [5.8, 5.53, 19.6], [5.837, 1.609, 23.337], [2.768, 10.315, 14.4], [4.09, 4.491, 20.2], [0.581, 0.316, 23.707], [5.862, 0.386, 19.541], [6.4, 6.4, 17.54], [2.471, 5.633, 19.608], [2.451, 10.107, 18.057], [9.567, 7.325, 18.625], [0.609, 1.697, 19.614], [7.586, 5.567, 23.724], [9.338, 6.864, 23.346], [4.086, 2.756, 23.766], [4.09, 4.2, 22.241], [2.337, 0.361, 21.754], [4.317, 6.854, 19.375], [4.089, 5.566, 23.716], [4.064, 9.764, 20.117], [0.481, 8.532, 18.396], [10.174, 6.732, 12.27], [8.173, 10.072, 15.288], [5.741, 8.79, 12.66], [9.204, 0.416, 16.466], [1.689, 2.826, 11.862], [4.273, 0.622, 16.225], [0.724, 5.813, 16.819], [5.78, 4.014, 18.172], [7.782, 6.615, 13.846], [6.096, 5.089, 16.222], [5.814, 9.232, 18.256], [9.452, 5.11, 16.283], [8.993, 4.572, 18.018], [1.724, 4.086, 16.316], [9.007, 1.718, 17.778], [2.479, 5.103, 15.108], [7.604, 1.661, 19.951], [5.821, 3.739, 12.984], [7.853, 0.362, 12.795], [10.557, 3.658, 15.797], [1.972, 7.49, 18.918], [8.914, 6.47, 15.266]]}, "run_times": ["melt and quench of 2 cells with the learned potential PET-MAD, 64 runs (167 atoms): 2,090 to 6,713 s each on 4 vCPUs (AMD EPYC, Intel Xeon).", "r²SCAN relaxation, 127 runs (167 atoms): 114 to 1,337 s each on 16 vCPUs (AMD EPYC, Intel Xeon).", "HSE06 single point, 4 runs (167 atoms): 432 to 1,443 s each on 16 vCPUs (AMD EPYC, Intel Xeon)."]}